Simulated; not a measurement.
{"formula": "BaCo(PO4)2", "space_group": "C2/m", "property": "altermagnetism and spin splitting", "method": {"name": "r²SCAN+U (U = 2.3 eV on Co)", "program": "dft", "known_error": "Its classing of a given order agreed with a second analysis for all 137 antiferromagnets in our tests, so it is as sure as the calculated order and structure."}, "notes": ["In the calculated order, spins are opposed in all of the Co–Co pairs at 4.66 Å and in none at 5.10 Å. The real crystal's pattern can be another.", "The remaining notes are on the crystal's structure and ground state.", "In our tests on oxides, the gap in r²SCAN with a U missed measured ones by 0.5 eV on average, and was about as often too wide as too narrow.", "r²SCAN+U can choose the wrong magnetic order, or give one to a crystal that really has none."], "structure": {"cell": {"a": 7.797, "b": 5.1, "c": 7.704, "beta": 95.92}, "sites": [["Ba", "2a", 0, 0, 0], ["Co", "2c", 0, 0, 0.5], ["P", "4i", 0.3744, 0, 0.6925], ["O", "4i", 0.2332, 0, 0.5372], ["O", "4i", 0.3188, 0, 0.8754], ["O", "8j", 0.0123, 0.2519, 0.3223]], "relaxed_in": "r²SCAN+U (U = 2.3 eV on Co)", "starting_structure": "a guess, made by putting other elements into a structure that a learned potential had relaxed, and scaling its cell"}, "values": {"is_altermagnet": false, "largest_spin_moment_within_a_sphere_μB": 0.79}, "ground_state": {"method": "r²SCAN+U", "program": "dft", "energy_above_hull_meV_per_atom": 79, "magnetic_order": "antiferromagnetic"}, "notes_on_the_results": {"notes": ["It isn't an altermagnet, since a translation takes one spin's atoms to the other's, which makes the two spins' bands the same at every k-point. None of the orders that were searched is one."]}}